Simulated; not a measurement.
{"material": "amorphous Ta₅₀Zr₃₀La₂₀ oxide", "nominal_atomic_percent": {"La": 6.35, "O": 68.25, "Ta": 15.87, "Zr": 9.52}, "how_its_cells_were_made": "The learned potential PET-MAD-S 1.6 cooled 6 melts of about 99 atoms (starting temperature 4000 to 4500 K) at 88 to 99 K/ps, with its pressure corrected to DFT's, to 45% of their starting temperature, and then to 300 K in a few ps. VASP, in r²SCAN+rVV10 without spin, then relaxed each glass's atoms and volume at 0 K. Springs kept the hot anions from pairing. So fast a quench leaves more disorder than a real glass has, and the composition may really crystallise or unmix.", "cell": "Number 1 of 6. One cell's values scatter about the glass's.", "atoms_in_the_cell": {"La": 6, "O": 69, "Ta": 16, "Zr": 10}, "structure": {"method": "A learned potential's quench, last relaxed in r²SCAN+rVV10 by our DFT code.", "cubic_cell_side_angstrom": 10.914, "positions_angstrom": {"La": [[0.98, 9.29, 4.1], [7.69, 10.49, 5.23], [0.74, 0.21, 7.32], [9.84, 5.16, 10.34], [4.97, 5.75, 7.48], [9.64, 6.95, 7.04]], "O": [[9.41, 4.78, 8.06], [0.99, 8.78, 6.45], [1.7, 9.68, 8.99], [7.33, 6.69, 2.87], [5.56, 9.93, 6.03], [7.47, 3.52, 3.43], [5.38, 3.08, 6.85], [2.26, 7.66, 2.95], [7.84, 6.38, 0.03], [8.06, 3.91, 0.62], [1.02, 4.67, 0.82], [1.45, 9.34, 0.62], [3.28, 9.31, 4.65], [7.14, 0.36, 1.51], [10.64, 2.86, 2.91], [4.74, 7.75, 1.78], [4.42, 0.57, 0.78], [10.0, 10.46, 9.04], [7.11, 6.91, 7.86], [4.29, 5.23, 0.35], [7.89, 1.69, 9.75], [3.08, 3.76, 5.86], [1.3, 5.3, 3.58], [3.81, 9.1, 7.79], [8.78, 5.61, 5.05], [9.93, 5.58, 2.33], [3.01, 6.74, 6.58], [3.72, 0.81, 6.33], [5.62, 6.74, 9.93], [4.09, 1.01, 8.76], [9.47, 1.38, 0.92], [2.13, 1.06, 1.49], [9.81, 2.07, 7.99], [7.85, 2.79, 6.01], [6.2, 5.1, 5.42], [1.71, 2.36, 7.6], [6.53, 4.15, 9.07], [10.55, 2.94, 5.46], [3.67, 3.99, 8.76], [4.69, 3.37, 3.6], [9.55, 9.4, 0.68], [2.42, 3.25, 2.62], [0.24, 5.34, 6.04], [5.98, 1.26, 4.65], [5.67, 2.95, 1.16], [9.11, 7.96, 9.24], [6.34, 9.45, 8.89], [6.67, 0.78, 7.5], [1.17, 4.72, 9.01], [10.63, 7.13, 0.47], [10.6, 7.82, 2.9], [0.83, 0.96, 10.28], [5.47, 7.54, 4.93], [5.31, 9.69, 3.28], [2.84, 3.02, 0.14], [10.76, 10.9, 2.81], [4.17, 9.19, 10.66], [3.16, 6.71, 9.21], [0.61, 7.36, 8.67], [3.92, 5.94, 3.78], [7.05, 8.69, 0.47], [3.78, 1.03, 3.29], [8.3, 9.22, 3.0], [1.3, 0.75, 4.84], [9.89, 0.1, 5.65], [8.13, 8.11, 5.52], [8.63, 1.1, 3.5], [10.54, 3.02, 10.34], [2.29, 6.63, 0.57]], "Ta": [[4.39, 0.05, 4.72], [3.08, 4.33, 4.09], [3.6, 2.53, 7.55], [9.74, 1.32, 9.78], [3.9, 2.22, 1.77], [0.86, 6.52, 2.02], [7.27, 7.86, 9.5], [9.04, 10.63, 1.99], [2.49, 4.8, 10.35], [2.23, 7.95, 7.71], [7.21, 6.68, 4.69], [5.14, 10.48, 7.82], [6.38, 3.19, 4.93], [10.55, 1.39, 4.3], [4.03, 7.31, 10.88], [4.14, 7.88, 3.62]], "Zr": [[7.4, 2.58, 7.99], [0.13, 3.84, 7.37], [2.51, 10.75, 10.76], [0.07, 8.84, 10.07], [10.32, 4.64, 4.19], [0.77, 2.49, 1.08], [6.33, 4.8, 10.89], [7.64, 2.41, 1.77], [5.65, 9.87, 1.27], [8.79, 7.54, 1.69]]}}, "density": {"method": "The volume that VASP's r²SCAN+rVV10 gave after the learned potential's quench.", "known_error": "It was 4% from the measured density (root mean square) in 45 oxide glasses and dense films.", "g_per_cm3": 7.34}, "thermal_conductivity": {"method": "Calculated by the harmonic theory of Allen and Feldman, in r²SCAN+rVV10 without spin, by our plane-wave PAW DFT code. That relaxed the cell's atoms again at its volume, to 0.003 eV/Å, and found its force constants by perturbation theory, at 500 eV and Γ. They were interpolated to 4×4×4 wavevectors, with the long-ranged forces of the Born charges. A mode's diffusivity sums its couplings to the others by the heat flux, and we gave that sum's delta function a Gaussian's standard deviation of 1.1 meV, which is four spacings of the lower half of the modes. The modes have Bose–Einstein statistics, and the structure is frozen at every temperature. Anharmonicity, the long free paths of sound waves, any electrons' heat and a film's interfaces are left out.", "known_error": "It usually reads low, and it failed its check on films. For about 55 bulk oxide glasses at room temperature, it gave a median 0.8 of the measured value, and 0.65 to 1.1 for eight in ten. About a quarter of those were measured as diffusivities, which we multiplied by our own heat capacities. For 19 oxide and nitride films the median was 0.8 too, but that range was 0.5 to 1.6, and it predicted the changes between one laboratory's films no better than assuming none. In–Zn and In–Ga–Zn oxides read 0.45 to 0.75, and no oxide of Hf or Zr could be checked. Other temperatures are nearly unchecked, and the cold values can be much lower still, as Si₃N₄'s was at 100 K.", "at_300_k_w_per_m_k": 0.816, "along_x_y_and_z_at_300_k_w_per_m_k": [0.807, 0.896, 0.744], "by_temperature_w_per_m_k": {"100 K": 0.399, "150 K": 0.557, "200 K": 0.673, "250 K": 0.756, "300 K": 0.816, "400 K": 0.889, "500 K": 0.93, "600 K": 0.955}}, "dielectric_response": {"method": "Perturbation theory in r²SCAN+rVV10 by our DFT code, on a shifted 2×2×2 mesh, with the ions' part from the harmonic modes at Γ. One soft mode can dominate that part in a cell.", "known_error": "These weren't themselves checked against measurements. In 356 oxide cells both constants were a median 2% above those of a method in VASP, whose static constant erred by about 25% against measured oxides. That one was 1.6 to 1.8 times too high for five of nine films with much La or Zr, and only 0.4 to 0.6 of the four highest measured constants, those of Nb₂O₅, SrTa₂O₆, LaLuO₃ and a bismuth borate.", "electronic_dielectric_constant": 4.68, "static_dielectric_constant": 24.3, "mean_born_charges_e": {"La": 4.32, "O": -2.57, "Ta": 6.23, "Zr": 5.2}}, "run_times": ["r²SCAN+rVV10 relaxation, perturbation theory with a field and Allen–Feldman sums in our DFT code (101 atoms): 604 s on 16 vCPUs (AMD EPYC)."]}